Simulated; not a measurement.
{"material": "amorphous Zn₀.₉Si₀.₁O₁.₁ on GaN", "family": "amorphous insulators on GaN and silicon carbide", "design": {"channel": "GaN", "host": "Zn", "guest": "Si", "share": 0.1, "nitrogen": 0}, "what": "one periodic stack of amorphous Zn₀.₉Si₀.₁O₁.₁ and GaN(0001), with two interfaces", "formula": "Ga120Zn62H18N120O85Si7", "method": "Quenched from the melt with the learned potential PET-MAD, and partly relaxed in r²SCAN with the channel's inner planes held. The barriers use this stack's line-up, HSE06 edges for the channel, and dielectric-dependent PBE0 edges for the vibrating glass. The channel is two mirrored halves, whose backs are capped with hydrogen and face each other across a gap.", "check_against_measurements": {"summary": "Barriers for holes were compared with 18 photoemission values from three groups, mostly of simple oxides on GaN. A change of insulator within one group's values was 0.63 eV off, against 1.03 eV for predicting no change, but among the metal oxides alone it was hardly better than predicting no change. Barriers for electrons failed the same check (1.6 eV off, no better than no change), and oxynitrides, the interface's own dipole and the other properties are unchecked.", "properties": {"barrier for holes": {"bar": "missed, with an error in a change of 0.63 eV, where 0.5 was allowed and predicting no change gives 1.03", "least_change_taken_as_resolved": "0.65 eV"}}, "failed": {"barrier for electrons": "an error in a change of 1.63 eV, against a bar of 0.50 and 1.60 for predicting no change"}}, "known_limit": "Against 12 measured cases on GaN and SiC, ten of this method's conduction edges were within about 0.8 eV, as often high as low. MgO's was about 3 eV too low, and that of an oxide of Al and Ti 1.5 eV too high. So a change in the barrier for electrons between insulators was no better than predicting none.", "caveats": ["By our own rule, a cell is partly crystallised if its cations' strongest Bragg peak is over half a perfect crystal's. Glassy ones have 0.15 to 0.4 of it, and some lie between.", "The hybrid's gaps of these glasses can miss those of real films by about 2 eV either way. Silica's is 9.9 eV against a measured 8.9 (Afanas'ev and Stesmans, 2000), and MgO's barriers on GaN are 2.3 eV for holes and 0.1 for electrons, against a measured 1.2 and 2.8 (Supardan and colleagues, 2019)."], "against_photoemission": "This very pair wasn't compared. In the check's ZnO on GaN, the barrier for holes is 0.71 eV below one group's measured value. This design may miss by another amount.", "quench_ps": 13.8, "partly_crystallised": false, "strongest_bragg_peak_of_the_cations": 0.266, "barriers_ev": {"electrons": -0.377, "holes": 0.971}, "r2scan_gap_at_one_k_point_ev": 1.849, "largest_force_left_ev_angstrom": 0.121, "structure_from_learned_potential": {"lattice_angstrom": [[9.567, 5.524, 0.0], [-9.567, 5.524, 0.0], [0.0, 0.0, 49.217]], "sites_fractional": [["Ga", 0.996, 0.4991, 0.5736], ["Ga", 0.1697, 0.8333, 0.5711], ["Ga", 0.0023, 0.0022, 0.5677], ["Ga", 0.1688, 0.3391, 0.5685], ["Ga", 0.3368, 0.6702, 0.5724], ["Ga", 0.3325, 0.1666, 0.5698], ["Ga", 0.4997, 0.5032, 0.5705], ["Ga", 0.67, 0.838, 0.5696], ["Ga", 0.5038, 0.0057, 0.5704], ["Ga", 0.6683, 0.3367, 0.5702], ["Ga", 0.8349, 0.6694, 0.5678], ["Ga", 0.8416, 0.1707, 0.5693], ["N", 0.1661, 0.6639, 0.5589], ["N", 0.3362, 0.0022, 0.5571], ["N", 0.1682, 0.1693, 0.5566], ["N", 0.3379, 0.5068, 0.5569], ["N", 0.5036, 0.8388, 0.5577], ["N", 0.4994, 0.3355, 0.5575], ["N", 0.6654, 0.6684, 0.5568], ["N", 0.8356, 0.0015, 0.5558], ["N", 0.6713, 0.1711, 0.5575], ["N", 0.8342, 0.5022, 0.5574], ["N", 0.0045, 0.8342, 0.5563], ["N", 0.0023, 0.3395, 0.5566], ["Ga", 0.1663, 0.6654, 0.5187], ["Ga", 0.3336, 0.9999, 0.5175], ["Ga", 0.1672, 0.1673, 0.517], ["Ga", 0.3345, 0.5018, 0.5175], ["Ga", 0.5001, 0.8338, 0.5178], ["Ga", 0.5, 0.3338, 0.5176], ["Ga", 0.6658, 0.6667, 0.5172], ["Ga", 0.8333, 0.0001, 0.5168], ["Ga", 0.6672, 0.167, 0.5177], ["Ga", 0.8342, 0.4998, 0.5176], ["Ga", 0.0013, 0.8333, 0.517], ["Ga", 0.0002, 0.3348, 0.5174], ["N", 0.0, 0.5, 0.5043], ["N", 0.1667, 0.8333, 0.5043], ["N", 0.0, 0.0, 0.5043], ["N", 0.1667, 0.3333, 0.5043], ["N", 0.3333, 0.6667, 0.5043], ["N", 0.3333, 0.1667, 0.5043], ["N", 0.5, 0.5, 0.5043], ["N", 0.6667, 0.8333, 0.5043], ["N", 0.5, 0.0, 0.5043], ["N", 0.6667, 0.3333, 0.5043], ["N", 0.8333, 0.6667, 0.5043], ["N", 0.8333, 0.1667, 0.5043], ["Ga", 0.0, 0.5, 0.4645], ["Ga", 0.1667, 0.8333, 0.4645], ["Ga", 0.0, 0.0, 0.4645], ["Ga", 0.1667, 0.3333, 0.4645], ["Ga", 0.3333, 0.6667, 0.4645], ["Ga", 0.3333, 0.1667, 0.4645], ["Ga", 0.5, 0.5, 0.4645], ["Ga", 0.6667, 0.8333, 0.4645], ["Ga", 0.5, 0.0, 0.4645], ["Ga", 0.6667, 0.3333, 0.4645], ["Ga", 0.8333, 0.6667, 0.4645], ["Ga", 0.8333, 0.1667, 0.4645], ["N", 0.1667, 0.6667, 0.4515], ["N", 0.3333, 1.0, 0.4515], ["N", 0.1667, 0.1667, 0.4515], ["N", 0.3333, 0.5, 0.4515], ["N", 0.5, 0.8333, 0.4515], ["N", 0.5, 0.3333, 0.4515], ["N", 0.6667, 0.6667, 0.4515], ["N", 0.8333, 1.0, 0.4515], ["N", 0.6667, 0.1667, 0.4515], ["N", 0.8333, 0.5, 0.4515], ["N", 0.0, 0.8333, 0.4515], ["N", 1.0, 0.3333, 0.4515], ["Ga", 0.1667, 0.6667, 0.4118], ["Ga", 0.3333, 1.0, 0.4118], ["Ga", 0.1667, 0.1667, 0.4118], ["Ga", 0.3333, 0.5, 0.4118], ["Ga", 0.5, 0.8333, 0.4118], ["Ga", 0.5, 0.3333, 0.4118], ["Ga", 0.6667, 0.6667, 0.4118], ["Ga", 0.8333, 1.0, 0.4118], ["Ga", 0.6667, 0.1667, 0.4118], ["Ga", 0.8333, 0.5, 0.4118], ["Ga", 0.0, 0.8333, 0.4118], ["Ga", 1.0, 0.3333, 0.4118], ["N", 0.0, 0.5, 0.3988], ["N", 0.1667, 0.8333, 0.3988], ["N", 0.0, 0.0, 0.3988], ["N", 0.1667, 0.3333, 0.3988], ["N", 0.3333, 0.6667, 0.3988], ["N", 0.3333, 0.1667, 0.3988], ["N", 0.5, 0.5, 0.3988], ["N", 0.6667, 0.8333, 0.3988], ["N", 0.5, 0.0, 0.3988], ["N", 0.6667, 0.3333, 0.3988], ["N", 0.8333, 0.6667, 0.3988], ["N", 0.8333, 0.1667, 0.3988], ["Ga", 0.0, 0.5, 0.359], ["Ga", 0.1667, 0.8333, 0.359], ["Ga", 0.0, 0.0, 0.359], ["Ga", 0.1667, 0.3333, 0.359], ["Ga", 0.3333, 0.6667, 0.359], ["Ga", 0.3333, 0.1667, 0.359], ["Ga", 0.5, 0.5, 0.359], ["Ga", 0.6667, 0.8333, 0.359], ["Ga", 0.5, 0.0, 0.359], ["Ga", 0.6667, 0.3333, 0.359], ["Ga", 0.8333, 0.6667, 0.359], ["Ga", 0.8333, 0.1667, 0.359], ["N", 0.1667, 0.6667, 0.346], ["N", 0.3333, 1.0, 0.346], ["N", 0.1667, 0.1667, 0.346], ["N", 0.3333, 0.5, 0.346], ["N", 0.5, 0.8333, 0.346], ["N", 0.5, 0.3333, 0.346], ["N", 0.6667, 0.6667, 0.346], ["N", 0.8333, 1.0, 0.346], ["N", 0.6667, 0.1667, 0.346], ["N", 0.8333, 0.5, 0.346], ["N", 0.0, 0.8333, 0.346], ["N", 1.0, 0.3333, 0.346], ["H", 0.3333, 1.0, 0.3253], ["H", 0.1667, 0.1667, 0.3253], ["H", 0.3333, 0.5, 0.3253], ["H", 0.5, 0.8333, 0.3253], ["H", 0.6667, 0.6667, 0.3253], ["H", 0.6667, 0.1667, 0.3253], ["H", 0.8333, 0.5, 0.3253], ["H", 0.0, 0.8333, 0.3253], ["H", 1.0, 0.3333, 0.3253], ["Ga", 0.9971, 0.5015, 0.9998], ["Ga", 0.1632, 0.8324, 0.0011], ["Ga", 0.9961, 0.0019, 0.9994], ["Ga", 0.1713, 0.3353, 0.0006], ["Ga", 0.333, 0.6652, 0.0012], ["Ga", 0.3319, 0.164, 0.999], ["Ga", 0.5013, 0.5042, 0.0014], ["Ga", 0.6671, 0.8346, 0.9993], ["Ga", 0.4978, 0.9999, 0.9992], ["Ga", 0.667, 0.3337, 0.0014], ["Ga", 0.8339, 0.669, 0.9996], ["Ga", 0.8317, 0.1685, 0.0006], ["N", 0.1657, 0.6664, 0.0133], ["N", 0.3327, 0.9999, 0.0129], ["N", 0.1662, 0.1652, 0.0125], ["N", 0.3339, 0.5006, 0.0142], ["N", 0.5002, 0.8346, 0.0126], ["N", 0.4967, 0.3323, 0.0127], ["N", 0.6687, 0.6702, 0.0133], ["N", 0.8316, 0.001, 0.0131], ["N", 0.6634, 0.1647, 0.0133], ["N", 0.8326, 0.5026, 0.0135], ["N", 0.9978, 0.8363, 0.0129], ["N", 0.0019, 0.3351, 0.0125], ["Ga", 0.1664, 0.6664, 0.0528], ["Ga", 0.3338, 0.0004, 0.0526], ["Ga", 0.1667, 0.1661, 0.0524], ["Ga", 0.3334, 0.5, 0.0533], ["Ga", 0.5006, 0.834, 0.0524], ["Ga", 0.4992, 0.3328, 0.0525], ["Ga", 0.6675, 0.6677, 0.0527], ["Ga", 0.8332, 0.9999, 0.0526], ["Ga", 0.6661, 0.1659, 0.0528], ["Ga", 0.8336, 0.5008, 0.0528], ["Ga", 0.9994, 0.8338, 0.0526], ["Ga", 0.0004, 0.3338, 0.0524], ["N", 0.0, 0.5, 0.0658], ["N", 0.1667, 0.8333, 0.0658], ["N", 0.0, 0.0, 0.0658], ["N", 0.1667, 0.3333, 0.0658], ["N", 0.3333, 0.6667, 0.0658], ["N", 0.3333, 0.1667, 0.0658], ["N", 0.5, 0.5, 0.0658], ["N", 0.6667, 0.8333, 0.0658], ["N", 0.5, 0.0, 0.0658], ["N", 0.6667, 0.3333, 0.0658], ["N", 0.8333, 0.6667, 0.0658], ["N", 0.8333, 0.1667, 0.0658], ["Ga", 0.0, 0.5, 0.1055], ["Ga", 0.1667, 0.8333, 0.1055], ["Ga", 0.0, 0.0, 0.1055], ["Ga", 0.1667, 0.3333, 0.1055], ["Ga", 0.3333, 0.6667, 0.1055], ["Ga", 0.3333, 0.1667, 0.1055], ["Ga", 0.5, 0.5, 0.1055], ["Ga", 0.6667, 0.8333, 0.1055], ["Ga", 0.5, 0.0, 0.1055], ["Ga", 0.6667, 0.3333, 0.1055], ["Ga", 0.8333, 0.6667, 0.1055], ["Ga", 0.8333, 0.1667, 0.1055], ["N", 0.1667, 0.6667, 0.1185], ["N", 0.3333, 1.0, 0.1185], ["N", 0.1667, 0.1667, 0.1185], ["N", 0.3333, 0.5, 0.1185], ["N", 0.5, 0.8333, 0.1185], ["N", 0.5, 0.3333, 0.1185], ["N", 0.6667, 0.6667, 0.1185], ["N", 0.8333, 1.0, 0.1185], ["N", 0.6667, 0.1667, 0.1185], ["N", 0.8333, 0.5, 0.1185], ["N", 0.0, 0.8333, 0.1185], ["N", 1.0, 0.3333, 0.1185], ["Ga", 0.1667, 0.6667, 0.1583], ["Ga", 0.3333, 1.0, 0.1583], ["Ga", 0.1667, 0.1667, 0.1583], ["Ga", 0.3333, 0.5, 0.1583], ["Ga", 0.5, 0.8333, 0.1583], ["Ga", 0.5, 0.3333, 0.1583], ["Ga", 0.6667, 0.6667, 0.1583], ["Ga", 0.8333, 1.0, 0.1583], ["Ga", 0.6667, 0.1667, 0.1583], ["Ga", 0.8333, 0.5, 0.1583], ["Ga", 0.0, 0.8333, 0.1583], ["Ga", 1.0, 0.3333, 0.1583], ["N", 0.0, 0.5, 0.1713], ["N", 0.1667, 0.8333, 0.1713], ["N", 0.0, 0.0, 0.1713], ["N", 0.1667, 0.3333, 0.1713], ["N", 0.3333, 0.6667, 0.1713], ["N", 0.3333, 0.1667, 0.1713], ["N", 0.5, 0.5, 0.1713], ["N", 0.6667, 0.8333, 0.1713], ["N", 0.5, 0.0, 0.1713], ["N", 0.6667, 0.3333, 0.1713], ["N", 0.8333, 0.6667, 0.1713], ["N", 0.8333, 0.1667, 0.1713], ["Ga", 0.0, 0.5, 0.2111], ["Ga", 0.1667, 0.8333, 0.2111], ["Ga", 0.0, 0.0, 0.2111], ["Ga", 0.1667, 0.3333, 0.2111], ["Ga", 0.3333, 0.6667, 0.2111], ["Ga", 0.3333, 0.1667, 0.2111], ["Ga", 0.5, 0.5, 0.2111], ["Ga", 0.6667, 0.8333, 0.2111], ["Ga", 0.5, 0.0, 0.2111], ["Ga", 0.6667, 0.3333, 0.2111], ["Ga", 0.8333, 0.6667, 0.2111], ["Ga", 0.8333, 0.1667, 0.2111], ["N", 0.1667, 0.6667, 0.2241], ["N", 0.3333, 1.0, 0.2241], ["N", 0.1667, 0.1667, 0.2241], ["N", 0.3333, 0.5, 0.2241], ["N", 0.5, 0.8333, 0.2241], ["N", 0.5, 0.3333, 0.2241], ["N", 0.6667, 0.6667, 0.2241], ["N", 0.8333, 1.0, 0.2241], ["N", 0.6667, 0.1667, 0.2241], ["N", 0.8333, 0.5, 0.2241], ["N", 0.0, 0.8333, 0.2241], ["N", 1.0, 0.3333, 0.2241], ["H", 0.3333, 1.0, 0.2448], ["H", 0.1667, 0.1667, 0.2448], ["H", 0.3333, 0.5, 0.2448], ["H", 0.5, 0.8333, 0.2448], ["H", 0.6667, 0.6667, 0.2448], ["H", 0.6667, 0.1667, 0.2448], ["H", 0.8333, 0.5, 0.2448], ["H", 0.0, 0.8333, 0.2448], ["H", 1.0, 0.3333, 0.2448], ["Zn", 0.1547, 0.5005, 0.9466], ["Si", 0.6895, 0.1184, 0.8938], ["O", 0.2491, 0.6645, 0.6994], ["O", 0.0001, 0.6803, 0.8612], ["O", 0.8328, 0.6714, 0.9616], ["O", 0.4925, 0.2272, 0.6634], ["O", 0.949, 0.8246, 0.7579], ["Zn", 0.0485, 0.3368, 0.8871], ["O", 0.189, 0.8454, 0.608], ["Zn", 0.4939, 0.1844, 0.625], ["Zn", 0.4721, 0.6453, 0.632], ["O", 0.0545, 0.9421, 0.8451], ["Zn", 0.5341, 0.7678, 0.7594], ["O", 0.8282, 0.1692, 0.9632], ["O", 0.3726, 0.7048, 0.6088], ["Zn", 0.0945, 0.5859, 0.8442], ["Si", 0.6091, 0.5267, 0.8337], ["O", 0.8693, 0.8335, 0.6486], ["O", 0.0179, 0.8626, 0.9186], ["Zn", 0.8201, 0.123, 0.7808], ["Zn", 0.0203, 0.3377, 0.6225], ["Zn", 0.348, 0.8499, 0.6253], ["O", 0.4081, 0.686, 0.9082], ["O", 0.8861, 0.1136, 0.8156], ["O", 0.5087, 0.5176, 0.964], ["Zn", 0.6605, 0.5148, 0.6248], ["Zn", 0.516, 0.1951, 0.9412], ["Zn", 0.2129, 0.8461, 0.6822], ["O", 0.4925, 0.4887, 0.7106], ["O", 0.1724, 0.5442, 0.8775], ["O", 0.4736, 0.1086, 0.7712], ["Si", 0.2678, 0.6804, 0.8963], ["Zn", 0.5663, 0.3626, 0.6952], ["Zn", 0.839, 0.3501, 0.9393], ["O", 0.3133, 0.6241, 0.7529], ["Zn", 0.5947, 0.7952, 0.8901], ["O", 0.9097, 0.375, 0.7073], ["O", 0.3364, 0.5422, 0.6624], ["Zn", 0.8713, 0.685, 0.6697], ["O", 0.7364, 0.4993, 0.6586], ["Zn", 0.2216, 0.9872, 0.8237], ["O", 0.6666, 0.7005, 0.913], ["Zn", 0.6151, 0.6696, 0.6966], ["O", 0.8184, 0.6848, 0.6055], ["O", 0.709, 0.8518, 0.6075], ["Zn", 0.3497, 0.5638, 0.7177], ["O", 0.5329, 0.7748, 0.7179], ["Zn", 0.5725, 0.4886, 0.7466], ["O", 0.7328, 0.1982, 0.6545], ["O", 0.8967, 0.4232, 0.8396], ["O", 0.5032, 0.3587, 0.9223], ["O", 0.8172, 0.7697, 0.7049], ["O", 0.1685, 0.9701, 0.6633], ["O", 0.669, 0.84, 0.9612], ["Zn", 0.4303, 0.7566, 0.6793], ["Zn", 0.6402, 0.2195, 0.7485], ["O", 0.3831, 0.9629, 0.8328], ["O", 0.0203, 0.3373, 0.9242], ["O", 0.7212, 0.6896, 0.8245], ["Zn", 0.3159, 0.8183, 0.95], ["Zn", 0.9891, 0.664, 0.9378], ["O", 0.5156, 0.026, 0.6089], ["O", 0.5692, 0.0907, 0.7163], ["O", 0.0223, 0.6884, 0.6883], ["Zn", 0.6966, 0.0716, 0.6238], ["O", 0.672, 0.3354, 0.9644], ["O", 0.6632, 0.4989, 0.8626], ["O", 0.9905, 0.012, 0.9608], ["O", 0.1574, 0.832, 0.9638], ["Zn", 0.0574, 0.7157, 0.7797], ["Zn", 0.023, 0.0934, 0.8359], ["O", 0.1789, 0.683, 0.9224], ["Zn", 0.8763, 0.2304, 0.6831], ["O", 0.1887, 0.3524, 0.7955], ["O", 0.2125, 0.8887, 0.7282], ["Zn", 0.3899, 0.0557, 0.7311], ["Si", 0.4431, 0.9231, 0.8593], ["Zn", 0.2399, 0.5425, 0.7855], ["O", 0.6695, 0.1979, 0.9196], ["Zn", 0.9737, 0.7386, 0.7233], ["O", 0.8671, 0.166, 0.606], ["Zn", 0.6707, 0.496, 0.9486], ["O", 0.8156, 0.0477, 0.6951], ["O", 0.9903, 0.9667, 0.6052], ["Si", 0.8433, 0.8364, 0.6166], ["Zn", 0.1467, 0.9873, 0.9469], ["O", 0.0967, 0.2725, 0.8549], ["O", 0.3081, 0.8262, 0.8792], ["O", 0.2773, 0.1767, 0.808], ["O", 0.8004, 0.2963, 0.775], ["Zn", 0.6297, 0.517, 0.9], ["O", 0.5953, 0.758, 0.6628], ["Zn", 0.6609, 0.982, 0.7195], ["Zn", 0.8699, 0.4307, 0.7401], ["O", 0.3707, 0.1972, 0.7124], ["O", 0.1915, 0.3395, 0.9627], ["Zn", 0.5537, 0.0966, 0.6758], ["Zn", 0.6659, 0.0082, 0.9467], ["O", 0.0585, 0.3681, 0.6624], ["O", 0.828, 0.512, 0.9136], ["Zn", 0.8103, 0.8598, 0.7397], ["Zn", 0.0028, 0.1888, 0.9482], ["Zn", 0.1458, 0.9727, 0.7587], ["Zn", 0.4779, 0.2545, 0.793], ["O", 0.4582, 0.5234, 0.8342], ["Zn", 0.1566, 0.9826, 0.6255], ["O", 0.1529, 0.1518, 0.7587], ["Zn", 0.843, 0.4895, 0.8745], ["O", 0.2414, 0.5911, 0.8224], ["O", 0.4935, 0.5017, 0.6097], ["O", 0.4905, 0.8199, 0.7932], ["O", 0.0235, 0.6135, 0.7472], ["O", 0.5223, 0.8317, 0.8554], ["O", 0.4008, 0.3544, 0.7677], ["O", 0.4013, 0.9044, 0.6642], ["O", 0.9618, 0.469, 0.6106], ["O", 0.5537, 0.0681, 0.874], ["O", 0.6534, 0.3443, 0.6077], ["O", 0.7443, 0.9781, 0.7547], ["Si", 0.2128, 0.3906, 0.6719], ["Zn", 0.7848, 0.6944, 0.7853], ["Zn", 0.5067, 0.6725, 0.9433], ["Zn", 0.2699, 0.276, 0.727], ["O", 0.616, 0.4142, 0.812], ["O", 0.6723, 0.3976, 0.7325], ["Zn", 0.7924, 0.9043, 0.6736], ["Zn", 0.2952, 0.1478, 0.6757], ["O", 0.3327, 0.6576, 0.9635], ["Zn", 0.0507, 0.8396, 0.883], ["O", 0.2083, 0.8925, 0.7888], ["Zn", 0.3575, 0.3424, 0.9468], ["Zn", 0.4097, 0.9341, 0.7925], ["Zn", 0.2229, 0.7178, 0.7355], ["Zn", 0.0571, 0.5295, 0.6903], ["Zn", 0.4645, 0.7067, 0.8243], ["O", 0.2032, 0.3739, 0.7054], ["Zn", 0.3164, 0.3275, 0.6222], ["Zn", 0.8027, 0.3874, 0.6364], ["O", 0.1807, 0.3564, 0.605], ["O", 0.4875, 0.9927, 0.9605], ["O", 0.9007, 0.6259, 0.8021], ["Zn", 0.8279, 0.822, 0.9391], ["O", 0.8327, 0.2183, 0.8777], ["O", 0.3262, 0.1531, 0.9601], ["O", 0.6486, 0.6752, 0.7605], ["Si", 0.2493, 0.2589, 0.7829], ["Zn", 0.8047, 0.4205, 0.8052], ["O", 0.9923, 0.5064, 0.9625], ["Zn", 0.2493, 0.4183, 0.8356], ["O", 0.2399, 0.2722, 0.6585], ["Zn", 0.8892, 0.2463, 0.8397], ["Zn", 0.9129, 0.7416, 0.8345], ["O", 0.6877, 0.9813, 0.9071], ["O", 0.3216, 0.1626, 0.608]]}, "structure_after_r2scan": {"lattice_angstrom": [[9.567, 5.524, 0.0], [-9.567, 5.524, 0.0], [0.0, 0.0, 49.217]], "sites_fractional": [["Ga", 0.9952, 0.4969, 0.5737], ["Ga", 0.1695, 0.8316, 0.5711], ["Ga", 0.0016, 0.0004, 0.568], ["Ga", 0.1685, 0.3371, 0.5686], ["Ga", 0.3365, 0.6681, 0.5722], ["Ga", 0.3322, 0.1645, 0.5697], ["Ga", 0.4997, 0.5015, 0.5705], ["Ga", 0.6699, 0.8368, 0.5696], ["Ga", 0.504, 0.0036, 0.5702], ["Ga", 0.6676, 0.3346, 0.5701], ["Ga", 0.8344, 0.668, 0.5678], ["Ga", 0.841, 0.1694, 0.5693], ["N", 0.1657, 0.6621, 0.5589], ["N", 0.3362, 0.0003, 0.5571], ["N", 0.1676, 0.1672, 0.5567], ["N", 0.3377, 0.5048, 0.557], ["N", 0.5036, 0.8367, 0.5576], ["N", 0.4992, 0.334, 0.5575], ["N", 0.6652, 0.6676, 0.5568], ["N", 0.8355, 0.0002, 0.5559], ["N", 0.6711, 0.1696, 0.5574], ["N", 0.8338, 0.5008, 0.5574], ["N", 0.0041, 0.833, 0.5564], ["N", 0.0023, 0.3382, 0.5567], ["Ga", 0.1661, 0.6652, 0.5187], ["Ga", 0.3336, 0.9998, 0.5176], ["Ga", 0.167, 0.167, 0.5171], ["Ga", 0.3344, 0.5016, 0.5175], ["Ga", 0.5001, 0.8336, 0.5178], ["Ga", 0.4999, 0.3337, 0.5176], ["Ga", 0.6658, 0.6666, 0.5172], ["Ga", 0.8333, 0.0001, 0.5168], ["Ga", 0.6671, 0.1669, 0.5176], ["Ga", 0.8343, 0.4998, 0.5176], ["Ga", 0.0013, 0.8333, 0.5171], ["Ga", 0.0003, 0.3348, 0.5175], ["N", 0.0, 0.5, 0.5043], ["N", 0.1667, 0.8333, 0.5043], ["N", 0.0, 0.0, 0.5043], ["N", 0.1667, 0.3333, 0.5043], ["N", 0.3333, 0.6667, 0.5043], ["N", 0.3333, 0.1667, 0.5043], ["N", 0.5, 0.5, 0.5043], ["N", 0.6667, 0.8333, 0.5043], ["N", 0.5, 0.0, 0.5043], ["N", 0.6667, 0.3333, 0.5043], ["N", 0.8333, 0.6667, 0.5043], ["N", 0.8333, 0.1667, 0.5043], ["Ga", 0.0, 0.5, 0.4645], ["Ga", 0.1667, 0.8333, 0.4645], ["Ga", 0.0, 0.0, 0.4645], ["Ga", 0.1667, 0.3333, 0.4645], ["Ga", 0.3333, 0.6667, 0.4645], ["Ga", 0.3333, 0.1667, 0.4645], ["Ga", 0.5, 0.5, 0.4645], ["Ga", 0.6667, 0.8333, 0.4645], ["Ga", 0.5, 0.0, 0.4645], ["Ga", 0.6667, 0.3333, 0.4645], ["Ga", 0.8333, 0.6667, 0.4645], ["Ga", 0.8333, 0.1667, 0.4645], ["N", 0.1667, 0.6667, 0.4515], ["N", 0.3333, 1.0, 0.4515], ["N", 0.1667, 0.1667, 0.4515], ["N", 0.3333, 0.5, 0.4515], ["N", 0.5, 0.8333, 0.4515], ["N", 0.5, 0.3333, 0.4515], ["N", 0.6667, 0.6667, 0.4515], ["N", 0.8333, 1.0, 0.4515], ["N", 0.6667, 0.1667, 0.4515], ["N", 0.8333, 0.5, 0.4515], ["N", 0.0, 0.8333, 0.4515], ["N", 1.0, 0.3333, 0.4515], ["Ga", 0.1667, 0.6667, 0.4118], ["Ga", 0.3333, 1.0, 0.4118], ["Ga", 0.1667, 0.1667, 0.4118], ["Ga", 0.3333, 0.5, 0.4118], ["Ga", 0.5, 0.8333, 0.4118], ["Ga", 0.5, 0.3333, 0.4118], ["Ga", 0.6667, 0.6667, 0.4118], ["Ga", 0.8333, 1.0, 0.4118], ["Ga", 0.6667, 0.1667, 0.4118], ["Ga", 0.8333, 0.5, 0.4118], ["Ga", 0.0, 0.8333, 0.4118], ["Ga", 1.0, 0.3333, 0.4118], ["N", 0.0, 0.5, 0.3988], ["N", 0.1667, 0.8333, 0.3988], ["N", 0.0, 0.0, 0.3988], ["N", 0.1667, 0.3333, 0.3988], ["N", 0.3333, 0.6667, 0.3988], ["N", 0.3333, 0.1667, 0.3988], ["N", 0.5, 0.5, 0.3988], ["N", 0.6667, 0.8333, 0.3988], ["N", 0.5, 0.0, 0.3988], ["N", 0.6667, 0.3333, 0.3988], ["N", 0.8333, 0.6667, 0.3988], ["N", 0.8333, 0.1667, 0.3988], ["Ga", 0.0, 0.5, 0.359], ["Ga", 0.1667, 0.8333, 0.359], ["Ga", 0.0, 0.0, 0.359], ["Ga", 0.1667, 0.3333, 0.359], ["Ga", 0.3333, 0.6667, 0.359], ["Ga", 0.3333, 0.1667, 0.359], ["Ga", 0.5, 0.5, 0.359], ["Ga", 0.6667, 0.8333, 0.359], ["Ga", 0.5, 0.0, 0.359], ["Ga", 0.6667, 0.3333, 0.359], ["Ga", 0.8333, 0.6667, 0.359], ["Ga", 0.8333, 0.1667, 0.359], ["N", 0.1667, 0.6667, 0.346], ["N", 0.3333, 1.0, 0.346], ["N", 0.1667, 0.1667, 0.346], ["N", 0.3333, 0.5, 0.346], ["N", 0.5, 0.8333, 0.346], ["N", 0.5, 0.3333, 0.346], ["N", 0.6667, 0.6667, 0.346], ["N", 0.8333, 1.0, 0.346], ["N", 0.6667, 0.1667, 0.346], ["N", 0.8333, 0.5, 0.346], ["N", 0.0, 0.8333, 0.346], ["N", 1.0, 0.3333, 0.346], ["H", 0.3333, 1.0, 0.3253], ["H", 0.1667, 0.1667, 0.3253], ["H", 0.3333, 0.5, 0.3253], ["H", 0.5, 0.8333, 0.3253], ["H", 0.6667, 0.6667, 0.3253], ["H", 0.6667, 0.1667, 0.3253], ["H", 0.8333, 0.5, 0.3253], ["H", 0.0, 0.8333, 0.3253], ["H", 1.0, 0.3333, 0.3253], ["Ga", 0.9962, 0.5003, 0.9996], ["Ga", 0.1625, 0.8314, 0.001], ["Ga", 0.9954, 0.0009, 0.9993], ["Ga", 0.1709, 0.3345, 0.0006], ["Ga", 0.3322, 0.6639, 0.001], ["Ga", 0.3308, 0.1624, 0.9989], ["Ga", 0.5006, 0.5031, 0.0013], ["Ga", 0.6664, 0.8333, 0.9991], ["Ga", 0.4967, 0.9984, 0.9991], ["Ga", 0.6661, 0.3325, 0.0011], ["Ga", 0.8332, 0.6678, 0.9994], ["Ga", 0.8307, 0.1673, 0.0005], ["N", 0.1649, 0.6653, 0.0132], ["N", 0.332, 0.9988, 0.0129], ["N", 0.1656, 0.1643, 0.0125], ["N", 0.3336, 0.4998, 0.0141], ["N", 0.4996, 0.8334, 0.0125], ["N", 0.4961, 0.3313, 0.0126], ["N", 0.6683, 0.6692, 0.0132], ["N", 0.8309, 0.0, 0.013], ["N", 0.6627, 0.1638, 0.0132], ["N", 0.8319, 0.5015, 0.0134], ["N", 0.9972, 0.8354, 0.0127], ["N", 0.0013, 0.3342, 0.0124], ["Ga", 0.1663, 0.6662, 0.0527], ["Ga", 0.3337, 0.0003, 0.0525], ["Ga", 0.1666, 0.166, 0.0524], ["Ga", 0.3333, 0.5, 0.0533], ["Ga", 0.5005, 0.8339, 0.0524], ["Ga", 0.4991, 0.3327, 0.0525], ["Ga", 0.6675, 0.6676, 0.0527], ["Ga", 0.833, 0.9997, 0.0525], ["Ga", 0.6658, 0.1658, 0.0527], ["Ga", 0.8335, 0.5008, 0.0527], ["Ga", 0.9992, 0.8337, 0.0525], ["Ga", 0.0004, 0.3338, 0.0524], ["N", 0.0, 0.5, 0.0658], ["N", 0.1667, 0.8333, 0.0658], ["N", 0.0, 0.0, 0.0658], ["N", 0.1667, 0.3333, 0.0658], ["N", 0.3333, 0.6667, 0.0658], ["N", 0.3333, 0.1667, 0.0658], ["N", 0.5, 0.5, 0.0658], ["N", 0.6667, 0.8333, 0.0658], ["N", 0.5, 0.0, 0.0658], ["N", 0.6667, 0.3333, 0.0658], ["N", 0.8333, 0.6667, 0.0658], ["N", 0.8333, 0.1667, 0.0658], ["Ga", 0.0, 0.5, 0.1055], ["Ga", 0.1667, 0.8333, 0.1055], ["Ga", 0.0, 0.0, 0.1055], ["Ga", 0.1667, 0.3333, 0.1055], ["Ga", 0.3333, 0.6667, 0.1055], ["Ga", 0.3333, 0.1667, 0.1055], ["Ga", 0.5, 0.5, 0.1055], ["Ga", 0.6667, 0.8333, 0.1055], ["Ga", 0.5, 0.0, 0.1055], ["Ga", 0.6667, 0.3333, 0.1055], ["Ga", 0.8333, 0.6667, 0.1055], ["Ga", 0.8333, 0.1667, 0.1055], ["N", 0.1667, 0.6667, 0.1185], ["N", 0.3333, 1.0, 0.1185], ["N", 0.1667, 0.1667, 0.1185], ["N", 0.3333, 0.5, 0.1185], ["N", 0.5, 0.8333, 0.1185], ["N", 0.5, 0.3333, 0.1185], ["N", 0.6667, 0.6667, 0.1185], ["N", 0.8333, 1.0, 0.1185], ["N", 0.6667, 0.1667, 0.1185], ["N", 0.8333, 0.5, 0.1185], ["N", 0.0, 0.8333, 0.1185], ["N", 1.0, 0.3333, 0.1185], ["Ga", 0.1667, 0.6667, 0.1583], ["Ga", 0.3333, 1.0, 0.1583], ["Ga", 0.1667, 0.1667, 0.1583], ["Ga", 0.3333, 0.5, 0.1583], ["Ga", 0.5, 0.8333, 0.1583], ["Ga", 0.5, 0.3333, 0.1583], ["Ga", 0.6667, 0.6667, 0.1583], ["Ga", 0.8333, 1.0, 0.1583], ["Ga", 0.6667, 0.1667, 0.1583], ["Ga", 0.8333, 0.5, 0.1583], ["Ga", 0.0, 0.8333, 0.1583], ["Ga", 1.0, 0.3333, 0.1583], ["N", 0.0, 0.5, 0.1713], ["N", 0.1667, 0.8333, 0.1713], ["N", 0.0, 0.0, 0.1713], ["N", 0.1667, 0.3333, 0.1713], ["N", 0.3333, 0.6667, 0.1713], ["N", 0.3333, 0.1667, 0.1713], ["N", 0.5, 0.5, 0.1713], ["N", 0.6667, 0.8333, 0.1713], ["N", 0.5, 0.0, 0.1713], ["N", 0.6667, 0.3333, 0.1713], ["N", 0.8333, 0.6667, 0.1713], ["N", 0.8333, 0.1667, 0.1713], ["Ga", 0.0, 0.5, 0.2111], ["Ga", 0.1667, 0.8333, 0.2111], ["Ga", 0.0, 0.0, 0.2111], ["Ga", 0.1667, 0.3333, 0.2111], ["Ga", 0.3333, 0.6667, 0.2111], ["Ga", 0.3333, 0.1667, 0.2111], ["Ga", 0.5, 0.5, 0.2111], ["Ga", 0.6667, 0.8333, 0.2111], ["Ga", 0.5, 0.0, 0.2111], ["Ga", 0.6667, 0.3333, 0.2111], ["Ga", 0.8333, 0.6667, 0.2111], ["Ga", 0.8333, 0.1667, 0.2111], ["N", 0.1667, 0.6667, 0.2241], ["N", 0.3333, 1.0, 0.2241], ["N", 0.1667, 0.1667, 0.2241], ["N", 0.3333, 0.5, 0.2241], ["N", 0.5, 0.8333, 0.2241], ["N", 0.5, 0.3333, 0.2241], ["N", 0.6667, 0.6667, 0.2241], ["N", 0.8333, 1.0, 0.2241], ["N", 0.6667, 0.1667, 0.2241], ["N", 0.8333, 0.5, 0.2241], ["N", 0.0, 0.8333, 0.2241], ["N", 1.0, 0.3333, 0.2241], ["H", 0.3333, 1.0, 0.2448], ["H", 0.1667, 0.1667, 0.2448], ["H", 0.3333, 0.5, 0.2448], ["H", 0.5, 0.8333, 0.2448], ["H", 0.6667, 0.6667, 0.2448], ["H", 0.6667, 0.1667, 0.2448], ["H", 0.8333, 0.5, 0.2448], ["H", 0.0, 0.8333, 0.2448], ["H", 1.0, 0.3333, 0.2448], ["Zn", 0.1523, 0.4967, 0.9462], ["Si", 0.6852, 0.1121, 0.8938], ["O", 0.2472, 0.6553, 0.6992], ["O", 0.9962, 0.6727, 0.8612], ["O", 0.8313, 0.6685, 0.9614], ["O", 0.4926, 0.2175, 0.6629], ["O", 0.9445, 0.8122, 0.7578], ["Zn", 0.0439, 0.3301, 0.8867], ["O", 0.1875, 0.8413, 0.608], ["Zn", 0.4934, 0.175, 0.6246], ["Zn", 0.4716, 0.6407, 0.6322], ["O", 0.0492, 0.9323, 0.845], ["Zn", 0.5317, 0.7598, 0.7597], ["O", 0.8259, 0.1659, 0.9631], ["O", 0.3703, 0.6981, 0.6088], ["Zn", 0.0895, 0.5775, 0.8439], ["Si", 0.6037, 0.5172, 0.8332], ["O", 0.8665, 0.8246, 0.6487], ["O", 0.0154, 0.8593, 0.918], ["Zn", 0.8122, 0.1087, 0.7812], ["Zn", 0.0202, 0.3335, 0.6227], ["Zn", 0.3465, 0.844, 0.6251], ["O", 0.4025, 0.6781, 0.908], ["O", 0.8777, 0.1013, 0.8161], ["O", 0.5068, 0.5145, 0.9638], ["Zn", 0.6591, 0.5077, 0.6249], ["Zn", 0.5132, 0.1925, 0.9408], ["Zn", 0.2089, 0.8365, 0.6817], ["O", 0.4944, 0.4811, 0.7091], ["O", 0.1668, 0.5379, 0.8776], ["O", 0.4697, 0.0996, 0.7705], ["Si", 0.2625, 0.6739, 0.8962], ["Zn", 0.5727, 0.3599, 0.6935], ["Zn", 0.8366, 0.3458, 0.9388], ["O", 0.3117, 0.6158, 0.753], ["Zn", 0.5892, 0.7885, 0.8899], ["O", 0.9049, 0.3652, 0.7067], ["O", 0.3373, 0.535, 0.6623], ["Zn", 0.8673, 0.6734, 0.6693], ["O", 0.7308, 0.4864, 0.659], ["Zn", 0.2177, 0.9797, 0.8234], ["O", 0.6633, 0.6951, 0.9126], ["Zn", 0.6127, 0.6631, 0.6958], ["O", 0.8137, 0.6816, 0.6054], ["O", 0.7082, 0.8539, 0.608], ["Zn", 0.3496, 0.5563, 0.7178], ["O", 0.5309, 0.7667, 0.7178], ["Zn", 0.5684, 0.4784, 0.7454], ["O", 0.7312, 0.1811, 0.6541], ["O", 0.8919, 0.4143, 0.8396], ["O", 0.4978, 0.3541, 0.9218], ["O", 0.8147, 0.7595, 0.7048], ["O", 0.1651, 0.9629, 0.6637], ["O", 0.6673, 0.8361, 0.9611], ["Zn", 0.428, 0.7499, 0.6793], ["Zn", 0.6374, 0.2106, 0.748], ["O", 0.3792, 0.9557, 0.8327], ["O", 0.0177, 0.3327, 0.9238], ["O", 0.7173, 0.6798, 0.8242], ["Zn", 0.3133, 0.8146, 0.9498], ["Zn", 0.9857, 0.6601, 0.9373], ["O", 0.5169, 0.0184, 0.6087], ["O", 0.5683, 0.0807, 0.7159], ["O", 0.0193, 0.678, 0.6878], ["Zn", 0.6963, 0.0503, 0.6237], ["O", 0.6694, 0.3328, 0.964], ["O", 0.657, 0.4884, 0.8622], ["O", 0.9889, 0.0095, 0.9607], ["O", 0.1559, 0.8296, 0.9636], ["Zn", 0.0528, 0.7068, 0.7791], ["Zn", 0.0151, 0.082, 0.8363], ["O", 0.1747, 0.6778, 0.9224], ["Zn", 0.8766, 0.2204, 0.683], ["O", 0.1812, 0.3402, 0.7949], ["O", 0.21, 0.8792, 0.7284], ["Zn", 0.388, 0.0453, 0.7303], ["Si", 0.4387, 0.9162, 0.8592], ["Zn", 0.2327, 0.5304, 0.785], ["O", 0.6661, 0.1931, 0.9193], ["Zn", 0.9681, 0.7256, 0.7229], ["O", 0.8653, 0.164, 0.6059], ["Zn", 0.668, 0.4933, 0.9483], ["O", 0.8226, 0.0412, 0.6964], ["O", 0.9878, 0.9628, 0.6055], ["Si", 0.8404, 0.8329, 0.617], ["Zn", 0.1437, 0.9834, 0.9466], ["O", 0.0921, 0.2634, 0.8546], ["O", 0.3044, 0.8203, 0.8793], ["O", 0.2749, 0.1689, 0.8075], ["O", 0.7959, 0.2844, 0.775], ["Zn", 0.6269, 0.5114, 0.8995], ["O", 0.5956, 0.7569, 0.6628], ["Zn", 0.6614, 0.974, 0.7194], ["Zn", 0.8692, 0.421, 0.74], ["O", 0.3722, 0.1899, 0.7122], ["O", 0.1899, 0.3379, 0.9626], ["Zn", 0.5534, 0.0875, 0.6754], ["Zn", 0.6635, 0.0041, 0.9466], ["O", 0.0593, 0.3615, 0.6627], ["O", 0.8235, 0.5064, 0.9131], ["Zn", 0.8045, 0.8465, 0.7398], ["Zn", 0.0014, 0.1866, 0.9482], ["Zn", 0.1418, 0.9617, 0.7583], ["Zn", 0.4748, 0.2465, 0.792], ["O", 0.4533, 0.5148, 0.8335], ["Zn", 0.1545, 0.9775, 0.6258], ["O", 0.1488, 0.1398, 0.7583], ["Zn", 0.8379, 0.4817, 0.874], ["O", 0.2349, 0.5799, 0.8219], ["O", 0.4938, 0.4985, 0.6096], ["O", 0.4882, 0.814, 0.7933], ["O", 0.0225, 0.6035, 0.7469], ["O", 0.5169, 0.8241, 0.8552], ["O", 0.3946, 0.3455, 0.7669], ["O", 0.3972, 0.8959, 0.6641], ["O", 0.9593, 0.4632, 0.6108], ["O", 0.5492, 0.0612, 0.874], ["O", 0.652, 0.3388, 0.6076], ["O", 0.7393, 0.9657, 0.755], ["Si", 0.214, 0.3835, 0.672], ["Zn", 0.779, 0.6803, 0.7849], ["Zn", 0.5041, 0.6688, 0.943], ["Zn", 0.2678, 0.2646, 0.7268], ["O", 0.6113, 0.4057, 0.8114], ["O", 0.6726, 0.3901, 0.7324], ["Zn", 0.7969, 0.8986, 0.6744], ["Zn", 0.297, 0.1408, 0.6756], ["O", 0.331, 0.6548, 0.9634], ["Zn", 0.0466, 0.834, 0.8823], ["O", 0.2036, 0.8829, 0.7889], ["Zn", 0.3552, 0.3394, 0.9467], ["Zn", 0.4043, 0.9253, 0.7922], ["Zn", 0.2216, 0.7088, 0.7353], ["Zn", 0.0552, 0.5197, 0.6899], ["Zn", 0.4573, 0.698, 0.824], ["O", 0.2046, 0.3667, 0.7055], ["Zn", 0.3169, 0.3222, 0.6221], ["Zn", 0.7969, 0.3712, 0.6362], ["O", 0.1798, 0.35, 0.6051], ["O", 0.4851, 0.9893, 0.9603], ["O", 0.8969, 0.6149, 0.8018], ["Zn", 0.825, 0.8179, 0.9387], ["O", 0.8284, 0.2109, 0.8777], ["O", 0.3239, 0.1499, 0.96], ["O", 0.6434, 0.6632, 0.7603], ["Si", 0.2442, 0.2485, 0.7824], ["Zn", 0.8003, 0.4095, 0.8048], ["O", 0.9897, 0.5026, 0.9622], ["Zn", 0.2447, 0.4068, 0.8348], ["O", 0.2402, 0.2648, 0.6584], ["Zn", 0.8856, 0.2384, 0.8396], ["Zn", 0.9083, 0.7303, 0.8342], ["O", 0.6834, 0.9749, 0.9071], ["O", 0.3213, 0.1571, 0.6079]]}, "definitions": "The barrier for holes is the channel's valence edge less the insulator's, and that for electrons is the insulator's conduction edge less the channel's. By our own rule, the glass's valence edge passes over one filled level for every 20 anions, which in oxides usually puts it 0.2 to 0.7 eV under the highest, and with nitrogen can put it further. Its conduction edge passes over up to as many empty levels that are spread over fewer than ten atoms.", "run_times": ["r²SCAN and HSE06 on the channel's crystal (4 atoms): 11 s on 16 vCPUs (Intel Xeon).", "melt, quench and vibrations of the glass with PET-MAD, 6 runs (137 atoms): 2,350 to 3,089 s each on 4 vCPUs (AMD EPYC).", "r²SCAN relaxation of the glass in the DFT code, 6 runs (137 atoms): 147 to 1,502 s each on 16 vCPUs (AMD EPYC, Intel Xeon).", "levels of the glass in the DFT code, once with HSE06 and twice with dielectric-dependent PBE0, 6 runs (137 atoms): 474 to 1,198 s each on 16 vCPUs (AMD EPYC, Intel Xeon).", "melt and quench of the insulator on the channel with PET-MAD, 10 runs (322 atoms): 1,281 to 2,316 s each on 16 vCPUs (AMD EPYC).", "r²SCAN relaxation of the stack in the DFT code, 10 runs (412 atoms): 392 to 889 s each on 16 vCPUs (AMD EPYC, Intel Xeon)."]}